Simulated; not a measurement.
{"formula": "AgScCr2O8", "space_group": "I-4m2", "property": "band gap under pressure", "method": {"name": "r²SCAN, from cells of slightly less and more volume with the shape and atoms relaxed, at 0 K", "program": "dft", "known_error": "In our tests of r²SCAN on nine mostly stiff crystals without moments, the gap's dE/d ln V was on average 1.0 eV from the measured one and its dE/dP 7 meV per GPa, though a soft crystal's error per GPa can be many times that."}, "values": {"gap_slope_with_pressure_meV_per_GPa": -47.3, "gap_slope_with_log_volume_eV": 5.16, "least_direct_gap_slope_with_log_volume_eV": 5.16, "hydrostatic_bulk_modulus_GPa": 109}, "structure": {"cell": {"a": 6.974, "c": 6.085}, "sites": [["Ag", "2a", 0, 0, 0], ["Sc", "2c", 0, 0.5, 0.25], ["Cr", "2b", 0, 0, 0.5], ["Cr", "2d", 0, 0.5, 0.75], ["O", "8i", 0.1965, 0, 0.6505], ["O", "8i", 0.3209, 0, 0.0729]], "relaxed_in": "r²SCAN", "starting_structure": "a calculated one from the Alexandria database"}, "ground_state": {"method": "r²SCAN", "program": "dft", "energy_above_hull_meV_per_atom": 35, "band_gap_eV": 0.82, "magnetic_order": "none"}, "notes_on_the_results": {"notes": ["With 2% less and more volume (steps of 0.02 in ln V), and the shape and atoms relaxed, the pressure changes by +2.33 and −2.04 GPa, which is a bulk modulus of 109 GPa. Each 1% of volume changes a by 0.43% and c by 0.15%.", "The r²SCAN gap changes by −103 meV when squeezed and by +103 meV when stretched, so dE/d ln V is 5.16 eV and dE/dP is −47.3 meV per GPa.", "The gap stays direct, so the least direct gap has nearly the same slope.", "The remaining notes are on the crystal's structure and ground state.", "At its size, the gap in r²SCAN is typically 20 to 40% too narrow, by our tests, and can be under half the real one."]}, "run_times": {"this_property": ["r²SCAN relaxation in a fixed cell, 5 runs (12 atoms, 256 k-points): from 7 s (1 step) to 14 s (4 steps) on 16 vCPUs (AMD EPYC), summing to 53 s.", "r²SCAN single point with band energies, 3 runs (12 atoms, 192 k-points, bands at 38 k-points): 13 to 15 s each on 4 vCPUs (AMD EPYC), summing to 41 s.", "Together these used 17 vCPU-minutes."]}}